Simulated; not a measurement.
{"fragment": "CH2OH", "formula": "CH3O", "face": "Rh(211)", "about": "Part of a network of reactions for the thermal atomic layer deposition of Rh on itself. The slab was cut from the crystal at rev-vdW-DF2's lattice (a = 3.811 Å), and is 8.4 Å thick, with its lowest 50% of atoms held. It has (111) terraces three atoms wide, between (100) steps. In rev-vdW-DF2's tests of this slab with Cl, CO and an adatom, a finer k-mesh than the energies' moved an energy of adsorption by up to 0.02 eV (1.3%), a wider cell (where the site was the same) by 0.006 eV (0.4%), and more held layers by 0.03 eV (1.7%), where the percentages are of those energies' mean size. The clean slab has no moment in rev-vdW-DF2, but r²SCAN+rVV10 has a magnetic state that is 2 meV an atom lower, which isn't used.", "method": "Plane-wave PAW DFT. rev-vdW-DF2 made the structures and vibrations, from starts that learned potentials proposed, and r²SCAN+rVV10, optB88-vdW and RPBE are single points on those structures. optB88-vdW is close kin to rev-vdW-DF2, so their agreement shows little, and RPBE has no dispersion, so it binds large fragments too weakly. A star marks what is adsorbed. Each fragment is alone in its cell on a clean face, where a film that grows is crowded and rough. Energies are electronic, with no zero-point energy unless they say so. The slab is Rh72, with its lowest 36 atoms held, in a cell of 1.07 nm² by 25 Å, with a dipole correction. Its k-mesh is 2×2 shifted for structures and 3×3 for energies, which are extrapolated from a Gaussian smearing of 0.2 eV. Each energy had a search for lower electronic states. rev-vdW-DF2's also tested for a magnet, and the other methods have spin only where it found one. Free molecules and solids were relaxed in rev-vdW-DF2 too, in cells and meshes of their own, and each method has one cutoff for them and the slab. Atoms count as bonded within 1.22 times the sum of their covalent radii plus 0.1 Å, and hollows of different stacking aren't told apart. Wavenumbers are with the slab held still, so by the reduced mass the stretch of a bond to one of its atoms is too low, by up to about half where that atom is much the lighter.", "search": "The learned potential PET-MAD relaxed 40 starts, which were made by docking it at random sites. It then tried 16 changes to the lowest. Another learned potential relaxed 96 more starts. DFT relaxed 5 of the proposed structures.", "known_errors": ["Against 9 binding energies of H, O and small molecules on Ru, Rh and Ir, derived from measurements, the mean absolute error was 0.33 eV (29% of the mean size) in rev-vdW-DF2, 0.49 (43%) in r²SCAN+rVV10, 0.33 (29%) in optB88-vdW and 0.29 (25%) in RPBE. In rev-vdW-DF2, all of them were too strong. RPBE's error is mostly that of NH₃ and two alkanes, which it binds too weakly or not at all. In rev-vdW-DF2, 7 differences between them of over 0.2 eV (0.61 on average) were 25% off, and 100% had the right sign. So rev-vdW-DF2 missed our pass mark (0.2 eV and 25%, with differences under 50% off and 85% right in sign). Trends between faces are barely tested. No measured case had a halogen, a precursor or a large ligand, or was on Mo or a compound.", "A random 75 early fragments were searched again, about three times as hard and from another seed. In rev-vdW-DF2 that found a state over 0.1 eV lower (3% of a mean formation energy) in 6 of them, by at most 0.8 eV. The larger ones among them had had about 50 to 65 starts on PET-MAD, where later ones have 112."], "formation_energy_eV": {"reaction": "CH4(g) + H2O(g) → CH2OH* + 1.5 H2(g)", "rev-vdW-DF2": 0.56, "r²SCAN+rVV10": 0.53, "optB88-vdW": 0.54, "RPBE": 1.35, "range": "0.82 eV, 110% of their mean size (0.03 eV without RPBE)", "signs": "agree"}, "in_rev-vdW-DF2": {"bonded": "C to 1 Rh; O to 1 Rh", "bonds_to_the_slab_Å": {"C1–Rh(s)": [2.04], "O4–Rh(s)": [2.23]}, "own_bonds_Å": {"C1–H2": 1.1, "C1–H3": 1.1, "C1–O4": 1.44, "O4–H5": 0.99}, "bader_charge_e": -0.05, "bader_charges_e": {"C1": 0.3, "H2": 0.05, "H3": 0.05, "O4": -1.01, "H5": 0.56}, "work_function_eV": {"clean": 5.15, "with_it": 4.87}, "d_band_centre_of_the_bonded_atoms_when_clean_eV": -1.6, "largest_move_of_a_slab_atom_Å": 0.06, "wavenumbers_cm-1": "70 140 152 288 486 575 648 860 1064 1109 1295 1382 2939 3027 3388", "poses_and_their_eV_above_it_on_the_structures_mesh": [["C to 1 Rh; O to 1 Rh", 0.0], ["C to 1 Rh; O to 1 Rh", 0.09], ["C to 2 Rh; H to 1 Rh", 0.2]], "structure_Å": "C1 0.00 0.00 1.78; H2 1.04 0.34 1.91; H3 -0.33 -0.69 2.57; O4 -0.91 1.12 1.79; H5 -0.44 1.90 1.39; Rh(s) -0.19 -1.06 0.04; Rh(s) -2.23 0.69 0.04"}, "run_times": ["a search for a fragment's poses with the learned potential PET-MAD (77 atoms): 210 s on 16 vCPUs (AMD EPYC).", "relaxations with a learned potential, and not DFT (77 atoms): 18 s on one shared H100.", "rev-vdW-DF2 relaxation of a slab, 6 runs (72 to 77 atoms): 34 to 419 s each on 16 vCPUs (AMD EPYC, Intel Xeon).", "rev-vdW-DF2 single point on a slab, with a search for lower electronic states, 3 runs (72 to 77 atoms): 25 to 462 s each on 16 vCPUs (AMD EPYC, Intel Xeon).", "r²SCAN+rVV10 single point on a slab, with a search for lower electronic states, 2 runs (72 to 77 atoms): 122 to 419 s each on 16 vCPUs (AMD EPYC, Intel Xeon).", "optB88-vdW single point on a slab, with a search for lower electronic states, 2 runs (72 to 77 atoms): 38 to 50 s each on 16 vCPUs (AMD EPYC).", "RPBE single point on a slab, with a search for lower electronic states, 2 runs (72 to 77 atoms): 29 to 81 s each on 16 vCPUs (AMD EPYC, Intel Xeon).", "rev-vdW-DF2 force constants of an adsorbate by finite differences in the DFT code (77 atoms): 473 s on 16 vCPUs (AMD EPYC)."]}